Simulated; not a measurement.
{"formula": "FeWO4", "space_group": "P2/c", "property": "relaxed structure and ground state", "method": {"name": "r²SCAN+rVV10", "program": "dft", "spin_orbit_shift_from": {"band gap": "r²SCAN+rVV10+SOC", "formation energy": "r²SCAN+rVV10+SOC"}, "in_general": "The crystal is relaxed with density functional theory in a plane-wave PAW code, using r²SCAN+rVV10, with spin. That is r²SCAN, a meta-GGA functional, with the nonlocal rVV10 term for dispersion forces. DFT starts from a learned potential's guess (PET-MAD or PET-OMat) where that lies near the starting structure, and from the starting structure too where the guess goes far. A few collinear magnetic orders are tried wherever a moment survives, and the relaxation keeps the starting symmetry unless such an order lowers it. All this is at 0 K, for perfectly ordered crystals, without zero-point energy, spin–orbit coupling or a Hubbard U."}, "caution": "Some of these results are doubtful; see the notes after them.", "values": {"volume_Å3_per_atom": 10.89, "density_g_per_cm3": 7.72, "formation_energy_eV_per_atom": -2.084, "cohesive_energy_eV_per_atom": 6.2, "band_gap_eV": 0.47, "least_direct_gap_eV": 0.53, "formation_energy_with_spin_orbit_eV_per_atom": -2.075, "band_gap_with_spin_orbit_eV": 0.45, "magnetic_order": "antiferromagnetic", "net_spin_moment_μB_per_formula_unit": 0.0, "largest_atomic_spin_moment_μB": 3.37}, "structure": {"cell": {"a": 4.663, "b": 5.684, "c": 4.93, "beta": 89.38}, "sites": [["Fe", "2e", 0, 0.1645, 0.25], ["W", "2f", 0.5, 0.6799, 0.25], ["O", "4g", 0.2439, 0.1232, 0.6007], ["O", "4g", 0.2812, 0.3928, 0.0705]], "relaxed_in": "r²SCAN+rVV10", "starting_structure": "a measured one from the Crystallography Open Database", "before_relaxation": {"space_group": "P2/c", "cell": {"a": 4.73, "b": 5.703, "c": 4.952, "beta": 90}, "sites": [["Fe", "2e", 0, 0.1744, 0.25], ["W", "2f", 0.5, 0.6799, 0.25], ["O", "4g", 0.2462, 0.1256, 0.6096], ["O", "4g", 0.2841, 0.395, 0.066]]}}, "measured": ["Measured at an unlisted temperature: a = 4.730 Å, b = 5.703 Å, c = 4.952 Å and β = 90.00° (Zeitschrift für Kristallographie 124, 192, 1967; COD 9008124). The relaxed volume is 2.2% smaller. In the measured cell, the relaxed fractional coordinates put every atom within 0.06 Å of its measured place."], "notes_on_the_results": {"notes": ["Relaxed FeWO₄: space group P2/c, 12 atoms in the primitive cell, 10.89 Å³ per atom, 7.72 g/cm³", "Neighbours: Fe has 6 O (2 at 2.04, 2 at 2.09 and 2 at 2.12 Å) [FeO₆ octahedron, angles 79 to 101°]. W has 6 O (2 at 1.80, 2 at 1.92 and 2 at 2.12 Å) [WO₆ octahedron, uneven bonds, angles 75 to 103°]. O1 has 1 W at 1.80 Å and 2 Fe at 2.09 and 2.12 Å. O2 has 2 W at 1.92 and 2.12 Å and 1 Fe at 2.04 Å. The shortest Fe–Fe distance is 3.09 Å, W–W 3.20 Å and Fe–W 3.49 Å.", "Formation energy: −2.084 eV per atom, from ferromagnetic bcc Fe (space group Im-3m), bcc W (space group Im-3m) and O₂ molecules.", "Cohesive energy: 6.20 eV per atom, from free atoms. The elements' own are Fe 4.92, W 8.40, O 2.85. The calculated values leave out spin–orbit coupling, which lowers the cohesive energy of this crystal by 0.08 eV per atom, to 6.12. That estimate combines the change in its formation energy with those in the elements' own cohesive energies.", "Magnetism: antiferromagnetic, with no net moment. Spins are opposed in half of the Fe–Fe pairs at 3.09 Å. The spins form (101) layers 1.7 Å apart, two up and two down. The moments within atomic spheres, whose radii are about 0.4 of each atom's shortest bond and so grow with it, are Fe ±3.37; O1 ±0.04 and 0.00; O2 ±0.04 μB.", "This is the lowest state found from 15 collinear starts. On the structure to which parallel spins first relaxed, rougher runs with fewer k-points give the states these energies in meV per Fe, by the share of Fe–Fe pairs that are opposed: none at 3.05 Å, all at 4.58 Å, all at 4.66 Å and all at 5.66 Å, −77; half at 3.05 Å, half at 4.58 Å, half at 4.66 Å and all at 5.66 Å, −70; this order (half at 3.05 Å, half at 4.58 Å, all at 4.66 Å and none at 5.66 Å), −69; half at 3.05 Å, half at 4.58 Å, all at 4.66 Å and all at 5.66 Å, −67; all at 3.05 Å, all at 4.58 Å, none at 4.66 Å and none at 5.66 Å, −50; parallel, 0. With each relaxed and with the full k-points, this state lies 14.4 meV per Fe below parallel spins. The order that is lowest in the list was relaxed too, and ended clearly higher. The list leaves out further states, from −63 up. In the list, the state at 0 is a metal.", "Parallel spins gain 70 meV per Fe in another structure, to which an opposed order led, and the comparison allows for that.", "This order strains the crystal by up to 1.2% and shifts atoms by up to 0.03 Å, which is averaged out in the structure above. Before that averaging, Fe has 6 O at 2.01 to 2.15 Å.", "The list is from before parallel spins gained 70 meV per Fe, so its differences hold much of that gain, and aren't couplings of the spins.", "Band gap (r²SCAN+rVV10): 0.47 eV, indirect. The least direct gap is 0.53 eV. That is in the zone of the magnetic cell, which is twice as large as the crystal's primitive cell and folds its bands.", "Band gap in r²SCAN+rVV10, with spin–orbit coupling: 0.45 eV, against 0.47 eV without it.", "Spin moments in μB with the coupling (and without it, on the same k-mesh), given without their signs, and started from the ground state's own along c: Fe 3.37 (3.37). Orbital moments aren't counted.", "In r²SCAN+rVV10 the coupling raises the formation energy by 0.009 eV per atom, to −2.075."]}, "run_times": {"this_calculation": ["r²SCAN+rVV10 single point, 2 runs (12 atoms): 14 s (144 k-points, light settings) and 66 s (72 k-points, spin-polarised) on 4 vCPUs (Intel Xeon).", "r²SCAN+rVV10 single point, 26 runs (spin-polarised): from 9 s (12 atoms, 160 k-points, light settings) to 1.9 min (48 atoms, 96 k-points) on 16 vCPUs, summing to 13 min.", "r²SCAN+rVV10 relaxation, 8 runs (spin-polarised): from 43 s (24 atoms, 168 k-points, 2 steps) to 16 min (24 atoms, 160 k-points, 27 steps) on 16 vCPUs, summing to 39 min.", "r²SCAN+rVV10 single point with band energies, 2 runs (24 atoms, 192 k-points, spin-polarised): 49 s (bands at 46 k-points) and 82 s (bands at 222 k-points) on 16 vCPUs (AMD EPYC).", "r²SCAN+rVV10+SOC single point with band energies (24 atoms, 48 k-points, bands at 17 k-points): 3.6 min on 16 vCPUs (AMD EPYC).", "Together these used 15 vCPU-hours."]}}